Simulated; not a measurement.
{"formula": "BaHI", "space_group": "P4/nmm", "property": "electronic permittivity and Born charges", "method": {"name": "HSE06 perturbation theory, with the ions held, on the structure from r²SCAN+rVV10", "program": "dft", "known_error": "In our tests of HSE06 on 19 crystals without moments, the electronic permittivity was typically 2% from the measured one, and at worst 35% too low."}, "notes": ["The indices and the reflectance, at normal incidence, hold well below the gap and above the vibrations, and the polarisability is by Clausius and Mossotti's relation. A single permittivity is a mean over directions, and the single index and the reflectance follow from the mean electronic permittivity. The principal indices are listed lowest first, and the birefringence is their spread.", "Tensors have x along a and y in the plane of a and b, and a Born tensor is that of the atom at its site's listed position, with a row for each direction of the field.", "The structure's stability wasn't tested in HSE06.", "The values leave out spin–orbit coupling.", "The remaining notes are on the crystal's structure and ground state.", "The gap in r²SCAN+rVV10 is typically 20 to 30% too narrow, by our tests."], "values": {"electronic_permittivity": 4.19, "refractive_index": 2.05, "principal_refractive_indices": [2.047, 2.047, 2.048], "birefringence": 0.001, "reflectance_below_the_gap": 0.118, "electronic_polarisability_Å3_per_formula_unit": 10.5, "electronic_permittivity_tensor": [[4.19, 0, 0], [0, 4.19, 0], [0, 0, 4.19]], "born_charges_e": [{"site": "Ba", "mean": 2.48, "tensor": [[2.5, 0, 0], [0, 2.5, 0], [0, 0, 2.45]]}, {"site": "H", "mean": -1.14, "tensor": [[-1.17, 0, 0], [0, -1.17, 0], [0, 0, -1.07]]}, {"site": "I", "mean": -1.34, "tensor": [[-1.33, 0, 0], [0, -1.33, 0], [0, 0, -1.38]]}]}, "structure": {"origin_choice": 2, "cell": {"a": 4.713, "c": 7.689}, "sites": [["Ba", "2c", 0.25, 0.25, 0.1731], ["H", "2a", 0.75, 0.25, 0], ["I", "2c", 0.25, 0.25, 0.6591]], "relaxed_in": "r²SCAN+rVV10", "starting_structure": "a measured one from the Crystallography Open Database"}, "ground_state": {"method": "r²SCAN+rVV10", "program": "dft", "energy_above_hull_meV_per_atom": 0, "magnetic_order": "none"}, "run_times": {"this_property": ["HSE06 single point (6 atoms, 18 k-points): 6 s on 16 vCPUs (AMD EPYC).", "HSE06 DFPT permittivity and Born charges with their ground state (6 atoms, 18 k-points, 144-point k-mesh for the field's response in a reduced basis, 256-point k-mesh for the sum of the electric susceptibility, 18-point k-mesh for the exact exchange in that response): 8.3 min on 16 vCPUs (AMD EPYC).", "Together these used 2.2 vCPU-hours."]}}